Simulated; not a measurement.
{"formula": "Na9U3Si4O20F2", "space_group": "P2/m", "property": "magnetic ground state among collinear orders", "method": {"name": "r²SCAN+U (U = 1 eV on uranium)", "program": "dft", "known_error": "On oxides and halides of Ce and uranium we have tested it on only two measured magnets, which are too few to give its error."}, "notes": ["The moments are spins alone, and a site's is that within a sphere whose radius is about 0.4 of its atom's shortest bond.", "A label such as U1 counts that element's sites, in the structure's order.", "The values with spin–orbit coupling rest on a further run, with no atom moved and the spins started along c. All the others leave it out.", "The moments on uranium are the spins alone, without the orbital moment, which opposes the spin and is usually as large or larger. The real moments on uranium, and their order, may be quite different, or they may vanish.", "The ground state's band edges weren't searched for again with spin–orbit coupling, so its gap with that may be too wide. The ground state's two gaps alone don't show whether spin–orbit coupling has inverted the bands.", "In our tests on UO₂, CeO₂ and CeF₃, the gap in r²SCAN+U was about 1 to 3 eV too narrow (against the measured gaps in Chen and Kaltsoyannis, J. Phys. Chem. C 126, 11426, 2022; Lukens et al., Chemical Science, 2023; and Itoh et al., Journal of Luminescence, 2009).", "With spin–orbit coupling a gap in r²SCAN+U is usually too narrow, unless the bands are inverted, so it needn't be nearer the real one than the gap without."], "caution": "Some of these results are doubtful; see the notes after them.", "structure": {"cell": {"a": 5.866, "b": 7.391, "c": 11.81, "beta": 95.09}, "sites": [["Na", "1a", 0, 0, 0], ["Na", "2j", 0.5, 0.248, 0], ["Na", "2k", 0, 0.2727, 0.5], ["Na", "2l", 0.5, 0.274, 0.5], ["Na", "2n", 0.2826, 0.5, 0.721], ["U", "1b", 0, 0.5, 0], ["U", "2m", 0.2877, 0, 0.713], ["Si", "4o", 0.2022, 0.2828, 0.2366], ["O", "2m", 0.2638, 0, 0.5544], ["O", "2m", 0.3153, 0, 0.8706], ["O", "2n", 0.194, 0.5, 0.2597], ["O", "2n", 0.2612, 0.5, 0.9137], ["O", "4o", 0.0115, 0.206, 0.6984], ["O", "4o", 0.1745, 0.2517, 0.1013], ["O", "4o", 0.4481, 0.2158, 0.297], ["F", "2n", 0.2555, 0.5, 0.5334]], "relaxed_in": "r²SCAN+U (U = 1 eV on uranium)", "starting_structure": "a measured one from the Crystallography Open Database"}, "values": {"magnetic_order": "ferromagnetic", "kind_of_order_is_decided_in_this_method": false, "net_moment_μB_per_formula_unit": 1.0, "magnetisation_T": 0.023, "site_moments_μB": {"U1": 0.79, "O4": -0.04}, "with_spin_orbit": {"sizes_of_spin_moments_μB": {"U": {"from": 0.0, "to": 0.73}}, "net_spin_moment_μB_per_formula_unit": 0.93}, "without_it_on_the_same_k_points": {"sizes_of_spin_moments_μB": {"U": {"from": 0.0, "to": 0.79}}, "net_spin_moment_μB_per_formula_unit": 1.0}, "list_of_orders": [{"order": "spins opposed in none of the U1–U1 pairs at 5.87 Å, all at 7.39 Å and all at 11.81 Å", "energy_meV_per_magnetic_atom": 0.0}, {"order": "spins opposed in none of the U1–U1 pairs at 5.87 Å, all at 7.39 Å and none at 11.81 Å", "energy_meV_per_magnetic_atom": 0.0}, {"order": "spins opposed in none of the U1–U1 pairs at 5.87 Å, none at 7.39 Å and all at 11.81 Å", "energy_meV_per_magnetic_atom": 0.0}, {"order": "parallel spins", "energy_meV_per_magnetic_atom": 0}, {"order": "spins opposed in all of the U1–U1 pairs at 5.87 Å, none at 7.39 Å and all at 11.81 Å", "energy_meV_per_magnetic_atom": 0.1}]}, "ground_state": {"method": "r²SCAN+U", "program": "dft", "energy_above_hull_meV_per_atom": 0}, "notes_on_the_results": {"notes": ["By their coarse meshes of k-points, the list's energies can be several meV off.", "The lowest orders that were compared lie within 1 meV per magnetic atom of each other, so in this method the crystal would order only below about 10 K, if at all, unless other pairs of spins couple more strongly.", "The crystal's relaxation began in space group P-1 with 38 atoms in the primitive cell, and ended within 0.03 Å of the higher symmetry of space group P2/m.", "The magnetic order is undecided, since the lowest states are too close to rank with confidence. One of them has opposed spins and no net moment, and the values are for another.", "This is the lowest state found from nine collinear starts. The list's distances and energies, per magnetic atom, are from rougher runs with fewer k-points, on the structure relaxed from parallel spins. With the two compared states relaxed and with the full k-points, the best other state lies within 0.1 meV per magnetic atom of it. The list leaves out further states, from +0.1 up. The atoms that count as magnetic here are 1/3 of the U.", "The electrons with a U may settle in several states, and this is the lowest that a search found in this cell."]}}